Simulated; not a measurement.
{"formula": "Au4GaAl", "space_group": "P2_1/c", "property": "Mössbauer parameters", "of": {"nucleus": "197Au"}, "method": {"name": "r²SCAN", "program": "dft", "known_error": "Those of linear gold(I) were 11 to 38% too small, and those of square-planar gold(III) up to 1.9 mm/s off, most of all where the measured one is near zero."}, "notes": ["Spin–orbit coupling is left out, which can move the gradients at and beside Au. In our tests it moved some heavy elements' by next to nothing, and Bi's in Bi₂Se₃ by over half.", "Where the asymmetry is near 1, the signs and Vzz's axis say little."], "structure": {"cell": {"a": 6.232, "b": 7.36, "c": 4.822, "beta": 107.69}, "sites": [["Au", "4e", 0.1576, 0.1539, 0.621], ["Au", "4e", 0.3523, 0.6547, 0.9105], ["Ga", "2a", 0, 0, 0], ["Al", "2b", 0.5, 0, 0]], "relaxed_in": "r²SCAN", "starting_structure": "a calculated one from the Alexandria database"}, "values": {"sites": {"Au1": {"isomer_shift_mm_per_s": null, "quadrupole_splitting_mm_per_s": -1.54, "Vzz_1e21_V_per_m2": -12.8, "asymmetry": 0.93, "Vzz_axis": "at 22° to its shortest bond (to Ga)"}, "Au2": {"isomer_shift_mm_per_s": null, "quadrupole_splitting_mm_per_s": 1.58, "Vzz_1e21_V_per_m2": 13.0, "asymmetry": 0.98}}}, "ground_state": {"method": "r²SCAN", "program": "dft", "energy_above_hull_meV_per_atom": 65, "magnetic_order": "none"}, "notes_on_the_results": {"notes": ["The parameters are for atoms at rest. Velocities are for the γ ray of 77.3 keV. The splitting has the sign of eQVzz, for the ground level's tabulated quadrupole moment Q of +547 mb (Stone, IAEA, INDC(NDS)-0833, 2021). A site's number counts its element's sites in the structure's order.", "At Au1 the isomer shift comes out as +1.91 mm/s.", "At Au2 the isomer shift comes out as +2.01 mm/s.", "At Au2 the asymmetry is so near 1 that the quadrupole splitting and Vzz have no sign.", "By Löwdin's projections in the DFT code, Au1's d orbitals hold 9.67 electrons, and dxy + dx²−y² − (dxz + dyz)/2 − dz² is +0.04, with z along the axis of Vzz; Au2's d orbitals hold 9.67 electrons, and dxy + dx²−y² − (dxz + dyz)/2 − dz² is +0.04, with z along the axis of Vzz. These counts move charge from anions to cations, so they compare only between sites with like neighbours, and to about 0.03 electron. A positive imbalance makes Vzz more positive, but uneven p orbitals, which aren't counted, often outweigh it.", "The isomer shift is against a source in Pt, from the density at the nucleus by a straight line that is fitted to the measured shifts of 12 sites. It misses those by nearly a fifth of their range, so the shift isn't given as a value."]}, "run_times": {"this_property": ["r²SCAN single point with electric field gradients (12 atoms, 924 k-points): 40 s on 16 vCPUs (Intel Xeon).", "r²SCAN single point with electric field gradients on a coarser k-mesh as a check (12 atoms, 432 k-points): 60 s on 4 vCPUs (Intel Xeon).", "r²SCAN single point (12 atoms, 440 k-points): 32 s on 16 vCPUs (Intel Xeon).", "Together these used 23 vCPU-minutes."]}}